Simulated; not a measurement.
{"formula": "MnNiSb", "space_group": "F-43m", "property": "the elastic constants, and the bulk, shear and Young's moduli, in a hybrid", "method": {"name": "small strains in a hybrid, starting from the crystal as relaxed in HSEsol", "program": "dft", "run_in": "HSEsol", "in_general": "The crystal is strained slightly along each independent direction, in the hybrid that relaxed it and its own magnetic order. Each cell's atoms are relaxed on a coarse k-mesh, and r²SCAN's change of stress on a fine one corrects for that, except in a magnetic or correlated insulator, or where a strain nearly closes r²SCAN's gap. The moduli are Hill's means at 0 K. The DFT code relaxes the crystal and each strained cell's atoms, and gives the stresses. Our own scripts combine them and fit the constants."}, "caution": "Some of these results are doubtful; see the notes after them.", "structure": {"cell": {"a": 5.864}, "sites": [["Mn", "4a", 0, 0, 0], ["Ni", "4c", 0.25, 0.25, 0.25], ["Sb", "4b", 0.5, 0.5, 0.5]], "relaxed_in": "HSEsol", "starting_structure": "a measured one from the Crystallography Open Database"}, "values": {"bulk_modulus_in_GPa": 112, "shear_modulus_in_GPa": 53, "Young's_modulus_in_GPa": 138}, "notes_on_the_results": {"notes": ["The DFT code strained the relaxed crystal in HSEsol. Its largest moment is 4.09 μB. Its stresses are corrected for a coarse k-mesh by runs of r²SCAN. r²SCAN has next to no gap there, so that correction is rough. HSE06 is poor for d metals. In a magnetic alloy or element, HSEsol has several states of the d orbitals, and one of lower symmetry may lie below this one. In our tests in HSE06 one did in four of eight such metals, by 0.04 to 0.21 eV per atom.", "Elastic constants in GPa (atoms relaxed under strains of about 2%): C₁₁ = 180, C₁₂ = 78.2, C₄₄ = 55.0.", "A polycrystal, by Hill's mean: bulk modulus 112 GPa, shear modulus 53.2 GPa, Young's modulus 138 GPa, Poisson's ratio 0.29.", "With 729 k-points on the coarse mesh in place of 432, the bulk and shear moduli are 113 and 56.5 GPa, and single strains' stiffnesses move by up to 9%.", "Held at the hybrid's lattice and not its own, and with its atoms relaxed, r²SCAN gives a bulk modulus of 119 GPa and a shear modulus of 58.1 GPa."], "on_the_method": {"caveats": ["The DFT code strained the relaxed crystal in HSEsol. Its largest moment is 4.09 μB. Its stresses are corrected for a coarse k-mesh by runs of r²SCAN.", "With 729 k-points on the coarse mesh in place of 432, the bulk and shear moduli are 113 and 56.5 GPa, and single strains' stiffnesses move by up to 9%.", "r²SCAN has next to no gap there, so that correction is rough. HSE06 is poor for d metals. In a magnetic alloy or element, HSEsol has several states of the d orbitals, and one of lower symmetry may lie below this one. In our tests in HSE06 one did in four of eight such metals, by 0.04 to 0.21 eV per atom."]}}, "run_times": {"this_calculation": ["r²SCAN relaxation in a fixed cell for the elastic constants, 3 runs (3 atoms, 18×18×18 k-mesh, spin-polarised): from 14 s (1 step) to 3.6 min (4 steps) on 16 vCPUs, summing to 5.3 min.", "HSEsol relaxation in a fixed cell for the elastic constants, 3 runs (3 atoms, 432 k-points, spin-polarised): from 62 s (1 step) to 3.2 min (3 steps) on 16 vCPUs, summing to 6.6 min.", "r²SCAN single point for the elastic constants, 6 runs (3 atoms, spin-polarised): from 6 s (432 k-points) to 64 s (9×9×9 k-mesh) on 4 vCPUs, summing to 2.6 min.", "r²SCAN single point for the elastic constants, 2 runs (3 atoms, 18×18×18 k-mesh, spin-polarised): 32 to 38 s each on 16 vCPUs (AMD EPYC).", "HSEsol single point for the elastic constants, 2 runs (3 atoms, 9×9×9 k-mesh, spin-polarised): 1.9 to 2.8 min each on 16 vCPUs (AMD EPYC).", "Together these used 4.9 vCPU-hours."]}}